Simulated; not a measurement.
{"formula": "ZnIn2Se2S2", "space_group": "P1", "property": "lattice thermal conductivity", "of": {"temperature_K": 600}, "method": {"name": "the phonons' Boltzmann equation with three-phonon, four-phonon and isotope scattering, and wave-like tunnelling between branches, on forces from r²SCAN+rVV10", "program": "The DFT code, phono3py 4.13 and FourPhonon 1.3, with our own scripts for the force constants", "known_error": "In our test of r²SCAN near 300 K on 44 crystals that are bonded in three dimensions, it lay typically 13% above single crystals' measured values and 50% above polycrystals', and one in ten was off by a factor of 2."}, "notes": ["Se and S are ordered here on sites with like surroundings, over which a real sample may mix them at random. The conductivity is the ordered model's. Scattering by disorder is left out, so the disordered alloy's may be several times lower, above all where it mixes unlike masses.", "The conductivity is a mean over directions, for the perfect lattice as it is at 0 K, whether or not that survives to this temperature.", "The force constants were fitted to the forces in 296 randomly displaced supercells, with Born charges found by perturbation theory with r²SCAN.", "The strongest bonds set the cubic forces' share, which says little of a loosely held atom.", "The carriers' medians are weighted by the heat that each mode carries, and that of the free path needn't be the product of the other two. These medians follow whichever modes still carry the heat, so more scattering can raise them.", "Branches are counted from the lowest at each wavevector.", "The phonons' mesh has 1,521 wavevectors, and a listed mode's share of the heat is that of all its equivalent wavevectors together. The modes nearest Γ also stand for the longer waves that the mesh misses, so their shares, and those of the lowest frequencies, depend on the mesh. The four-phonon rates are sampled at random, so the lifetime and share of a mode that is scattered mostly that way can be far off.", "Tunnelling between branches is in the conductivity, and is left out of the shares of the heat and of the medians.", "An element's sites are numbered in the order in which the structure lists them.", "Wavevectors q are in the reciprocal axes of the conventional cell.", "The remaining notes are on the crystal's structure and ground state.", "The gap in r²SCAN+rVV10 is typically 20 to 30% too narrow, by our tests."], "structure": {"cell": {"a": 5.554, "b": 5.603, "c": 6.878, "alpha": 113.34, "beta": 113.83, "gamma": 89.97}, "sites": [["Zn", "1a", 0, 0, 0], ["In", "1a", 0.5019, 0.4864, 0.0034], ["In", "1a", 0.7421, 0.2404, 0.5018], ["Se", "1a", 0.1322, 0.6447, 0.7328], ["Se", "1a", 0.9236, 0.8591, 0.2698], ["S", "1a", 0.3499, 0.3689, 0.2528], ["S", "1a", 0.6189, 0.0925, 0.7507]], "relaxed_in": "r²SCAN+rVV10", "starting_structure": "a calculated one from the Open Quantum Materials Database"}, "values": {"conductivity_W_per_m_K": 2.7, "conductivity_by_axis_W_per_m_K": {"a": 2.4, "b": 2.7, "c": 3.0}, "principal_conductivities_W_per_m_K": [2.4, 2.7, 3.2], "isotopically_pure_conductivity_W_per_m_K": 2.8, "conductivity_in_100_nm_grains_W_per_m_K": 1.8, "conductivity_by_axis_within_one_100_nm_grain_W_per_m_K": {"a": 1.6, "b": 1.8, "c": 2.0}, "frequency_below_which_heat_is_carried_in_100_nm_grains_cm-1": {"50%": 41, "90%": 71}, "percent_of_heat_by_the_lowest_three_branches_in_100_nm_grains": 86, "lattice_thermal_diffusivity_mm2_per_s": 1.7, "isochoric_heat_capacity_MJ_per_m3_K": 1.61, "heat_carriers": {"median_free_path_nm": 44, "median_speed_km_per_s": 2.0, "median_lifetime_ps": 19, "percent_of_heat_capacity_that_carries_half_the_heat": 0.98}, "frequency_below_which_heat_is_carried_cm-1": {"50%": 35, "90%": 62}, "percent_of_heat_by_frequency_cm-1": {"0 to 10": 4, "10 to 20": 17, "20 to 30": 19, "30 to 40": 20, "40 to 50": 19, "50 to 60": 9, "60 to 70": 4, "70 to 80": 3, "over 80": 4}, "percent_of_heat_by_branch": {"1": 33, "2": 30, "3": 28, "4": 3, "5": 2, "6": 1, "7 to 21": 3}, "modes_that_carry_the_most_heat": [{"branch": 3, "at": "q = (0, 1/13, 0)", "equivalent_wavevectors": 2, "frequency_cm-1": 18, "speed_km_per_s": 3.5, "lifetime_ps": 79, "percent_of_heat": 1.9}, {"branch": 3, "at": "q = (1/13, 0, −1/13)", "equivalent_wavevectors": 2, "frequency_cm-1": 18, "speed_km_per_s": 3.5, "lifetime_ps": 72, "percent_of_heat": 1.7}, {"branch": 1, "at": "q = (0, 1/13, 0)", "equivalent_wavevectors": 2, "frequency_cm-1": 10, "speed_km_per_s": 2.5, "lifetime_ps": 130, "percent_of_heat": 1.6}, {"branch": 3, "at": "q = (1/13, 0, 4/117)", "equivalent_wavevectors": 2, "frequency_cm-1": 23, "speed_km_per_s": 3.6, "lifetime_ps": 52, "percent_of_heat": 1.5}, {"branch": 3, "at": "q = (0, 0, 1/9)", "equivalent_wavevectors": 2, "frequency_cm-1": 23, "speed_km_per_s": 3.5, "lifetime_ps": 48, "percent_of_heat": 1.3}, {"branch": 1, "at": "q = (1/13, 0, −1/13)", "equivalent_wavevectors": 2, "frequency_cm-1": 8, "speed_km_per_s": 2.0, "lifetime_ps": 150, "percent_of_heat": 1.1}, {"branch": 3, "at": "q = (1/13, 1/13, −1/13)", "equivalent_wavevectors": 2, "frequency_cm-1": 26, "speed_km_per_s": 3.8, "lifetime_ps": 40, "percent_of_heat": 1.1}, {"branch": 1, "at": "q = (0, 0, 1/9)", "equivalent_wavevectors": 2, "frequency_cm-1": 14, "speed_km_per_s": 2.2, "lifetime_ps": 96, "percent_of_heat": 1.0}], "heat_capacity_weighted_anharmonic_linewidth_percent_of_frequency": 3.1, "cubic_forces_at_classical_thermal_displacements_percent_of_harmonic": 27, "four_phonon_percent_of_heat_carrying_phonons_scattering": 17, "tunnelling_percent_of_conductivity": 3}, "ground_state": {"method": "r²SCAN+rVV10", "program": "dft", "energy_above_hull_meV_per_atom": 18, "magnetic_order": "none"}, "notes_on_the_results": {"notes": ["The direction of the lowest principal value lies 3° from a.", "The conductivity would be 21% higher without four-phonon scattering, and unchanged in the relaxation-time approximation.", "Our own correction for the longest sound waves, which phono3py's mesh samples poorly, gives 11% of the conductivity.", "The grains' walls are taken to scatter every phonon. The conductivity in grains includes 0.09 W/(m K) of tunnelling, which was calculated again with the walls' scattering added to the modes' widths. The values by axis within one grain include tunnelling.", "Tunnelling isn't calculated again for the mean values without four-phonon scattering and with one isotope of each element, but is held at 0.09 W/(m K).", "By the fitted force constants, the lowest optical mode at Γ is 73 cm⁻¹, with 53% of its kinetic energy on In (29% on In2 and 23% on In1), 30% on Se (19% on Se1 and 11% on Se2) and 10% on Zn; and the lowest mode of the waves that double the cell, at q = (1/2, 1/2, 1/2), is 36 cm⁻¹, with 55% of its kinetic energy on In (36% on In2 and 19% on In1) and 27% on Se (19% on Se2). Under 40 cm⁻¹ the fit can be off by tens of cm⁻¹, and can hide a weak instability. A mode can be low because its atoms are heavy, so these shares needn't show which atom is held most loosely.", "A separate calculation of its harmonic spectrum, by frozen waves, found no imaginary mode at its own wavevectors."]}, "run_times": {"this_property": ["Drawing of randomly displaced supercells: 2 s on 4 vCPUs (Intel Xeon).", "r²SCAN+rVV10 single point, 186 runs: from 5 s (35 atoms, 9 k-points) to 39 s (35 atoms, 12 k-points) on 16 vCPUs, summing to 34 min.", "r²SCAN+rVV10 single point, 114 runs: from 17 s (21 atoms, 9 k-points) to 59 s (28 atoms, 9 k-points) on 4 vCPUs (Intel Xeon), summing to 57 min.", "r²SCAN DFPT permittivity and Born charges with their ground state (7 atoms, 96 k-points, 294-point k-mesh for the density and further k-points of its own for the field's response): 67 s on 16 vCPUs (AMD EPYC).", "phono3py and FourPhonon, phonon Boltzmann transport with three-phonon scattering and randomly sampled four-phonon processes, after a fit of force constants to given forces (7 atoms, 1,521 three-phonon q-points): 9.6 min on 16 vCPUs (Intel Xeon).", "Together these used 16 vCPU-hours."]}}